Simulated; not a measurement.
{"formula": "Tm2Fe3Si5", "space_group": "P4/mnc", "property": "electric field gradients and quadrupole couplings", "method": {"name": "r²SCAN", "program": "our DFT code", "known_error": "In our tests on 74 crystals, none a known magnet or with a U, 83 quadrupole couplings lay typically 10% from the measured ones, but small ones can be far off, and in four salts with nearly degenerate d orbitals Fe's Mössbauer splittings were mostly 1.6 to 3 times too large."}, "notes": ["The gradients are for atoms at rest. Vzz is the tensor's principal value of largest size. A site's number counts its element's sites in the structure's order.", "In our tests on five metals of lanthanides with 4f in the core, each relaxed in both codes, our DFT code's and VASP's gradients at atoms other than the lanthanide and Pt differed by up to a quarter, and small ones and their asymmetries by more.", "The remaining notes are on the crystal's structure and ground state.", "Tm is calculated as trivalent, with its 4f electrons held in the core, so their moment and levels are left out. Its PAW file is pslibrary's, regenerated with an added f projector that was set by agreement with VASP.", "r²SCAN can give a metal moments that are too large, or that the real one lacks, and can choose the wrong order."], "caution": "Some of these results are doubtful; see the notes after them.", "structure": {"cell": {"a": 10.24, "c": 5.414}, "sites": [["Tm", "8h", 0.0687, 0.2373, 0], ["Fe", "4d", 0, 0.5, 0.25], ["Fe", "8h", 0.3549, 0.6241, 0], ["Si", "4e", 0, 0, 0.2668], ["Si", "8g", 0.1779, 0.6779, 0.25], ["Si", "8h", 0.1794, 0.4784, 0]], "relaxed_in": "r²SCAN", "starting_structure": "a calculated one from the Materials Project"}, "values": {"sites": {"Tm": {"Vzz_1e21_V_per_m2": null}, "Fe1": {"Vzz_1e21_V_per_m2": 2.83, "asymmetry": 0.23, "Vzz_axis": "at right angles to c"}, "Fe2": {"Vzz_1e21_V_per_m2": 1.95, "asymmetry": 0.83, "Vzz_axis": "at right angles to c"}, "Si1": {"Vzz_1e21_V_per_m2": 3.7, "asymmetry": 0.01}, "Si2": {"Vzz_1e21_V_per_m2": 3.81, "asymmetry": 0.72}, "Si3": {"Vzz_1e21_V_per_m2": -4.3, "asymmetry": 0.43}}}, "ground_state": {"method": "r²SCAN", "program": "our DFT code", "energy_above_hull_meV_per_atom": 0, "magnetic_order_without_4f_moments": "antiferromagnetic", "kind_of_order_is_decided_in_this_method": false}, "notes_on_the_results": {"notes": ["In 10²¹ V/m², Vzz comes out as +10.9 (asymmetry 0.42) at Tm. That isn't given as a value, since the 4f electrons are frozen as a round shell, which leaves out their own gradient.", "By Löwdin's projections, Fe1's d orbitals hold 7.11 electrons, and dxy + dx²−y² − (dxz + dyz)/2 − dz² is +0.06, with z along the axis of Vzz; Fe2's d orbitals hold 7.10 electrons, and dxy + dx²−y² − (dxz + dyz)/2 − dz² is +0.10, with z along the axis of Vzz. These counts move charge from anions to cations, so they compare only between sites with like neighbours, and to about 0.03 electron. A positive imbalance makes Vzz more positive, but uneven p orbitals, which aren't counted, often outweigh it.", "At Si1, Si2 and Si3, a coarser mesh of k-points may change the gradient by up to a quarter, or by 0.04 × 10²¹ V/m² where it is small.", "The gradients are those of the magnetic state, whose order, uneven filling of the orbitals or slight distortion can give a site a gradient or an asymmetry that the structure's symmetry forbids. Where it makes a site's atoms differ, the largest is given. Vzz runs from +10.2 to +10.9 at Tm.", "Where the asymmetry is near 1, Vzz's sign and axis say little.", "The remaining notes are on the crystal's structure and ground state.", "The magnetic order is undecided, since the lowest states are too close to rank with confidence.", "In its magnetic order, a distortion shifts atoms by up to 0.02 Å, which is averaged out in the structure that is given."]}, "run_times": {"this_property": ["Our DFT code, r²SCAN single point with electric field gradients, 2 runs (40 atoms, spin-polarised): 5.0 min (90 k-points) and 6.4 min (192 k-points) on 16 vCPUs (AMD EPYC).", "Our DFT code, r²SCAN single point (40 atoms, 160 k-points, spin-polarised): 6.8 min on 16 vCPUs (AMD EPYC).", "Together these used 4.9 vCPU-hours."]}}